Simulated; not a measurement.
{"film": "hydrogenated amorphous silicon nitride (SiN:H) with 20% H", "guest": "Sb", "charge": "0", "method": "Plane-wave PAW DFT in our DFT code, at Γ, in fixed periodic cells with one added atom of the guest. Many starts were proposed by a learned potential, and r²SCAN found every structure here, with a cutoff of 330 eV, coarse grids and a held total spin. Energies are single points at those structures, with a free spin and the program's search for lower electronic states, in r²SCAN, r²SCAN+rVV10 and PBEsol at 570 eV, and in HSE06 and DD-PBE0 at 510 eV. (The cutoffs are smooth, and the program's warnings quote their upper ends, 10% higher.) Another method may prefer another site, spin or path than r²SCAN's. DD-PBE0 is PBE0 with 1/ε∞ of exact exchange, here 0.28. A full shell with a wide gap was tested for a magnetic state only in r²SCAN. There is no spin–orbit coupling, and no thermal or zero-point term. A cell's highest filled and lowest empty Kohn–Sham levels are given where they lie at the guest, shifted for its images, which can put them outside the gap.", "cells": "The film is modelled by 5 periodic cells, with no surface, which were chosen from 12 for a low energy and a wide gap. Each was built from chosen groups, with no dangling bond, by Wooten, Winer and Weaire's bond switching on our own rough springs, at a chosen 2.5 g/cm³, so its chemistry is assumed, and a deposited film has more defects. The learned potential PET-MAD-S 1.6 then relaxed each, with or without a brief anneal, and kept whichever of 40 or more local disturbances lowered it, and r²SCAN+rVV10 relaxed it to zero stress. This record uses 4 of them. Once relaxed, the fourth has one twofold N.", "check_against_measurements": "This film and charge haven't been checked. In the method's main check, which it missed, singly charged ions' barriers in SiO₂ and As₂Se₃ were about a quarter too low. Six looser comparisons were from 56% too low to 31% too high, and four disputed or doubtful measurements were missed by factors of 2 to 9.", "known_errors": "Cells' barriers scatter by a median 21% of their mean. A missed chain leaves a barrier too high, and a missed site too low. Searched twice as hard from another seed, 11 barriers under 2.8 eV moved by a mean of 7% (37% at worst). Higher ones are usually too high: 11 moved by a mean of 12% (39% at worst), mostly downwards. The RPA, at r²SCAN's structures, differed from 113 full shells' barriers by a mean of 4%, and VASP's r²SCAN from 14 barriers by 1%. In cells four times as large, 9 barriers at charge +1 moved by a mean of 1.4%, and 3 other saddles weren't found again. Real films have rarer and deeper traps, and other defects, than a few small cells do.", "film_alone": {"atoms_in_a_cell": {"Si": 44, "N": 62, "H": 26}, "density_g_per_cm3": 2.55, "r²SCAN_permittivity_at_Γ_as_a_median_of_three_cells": {"static": 6.71, "optical": 3.53}, "gap_at_Γ_eV": {"r²SCAN": 4.3, "r²SCAN+rVV10": 4.19, "PBEsol": 3.71, "HSE06": 5.17, "DD-PBE0": 6.19}, "flaws_summed_over_these_cells": {"N with 4 bonds": 1, "N with 2 bonds": 1}}, "definitions": "A cell's barrier is the highest top on the lowest chain of hops found that takes the guest from its lowest site to a site at least 10 Å away, and counts from the lowest site. The search, in r²SCAN, pulled the guest from the low sites in many directions, ran elastic bands between some of them, converged the saddles that mattered, and relaxed to both sides of each. The other methods were run only at the first site and r²SCAN's one or two highest tops, so they can miss their own highest. It's that atom's own barrier, with no field and no other defect. The charge is the whole cell's, and the barrier has no correction for its images. The film's strain energy is that of its atoms as they stand, with the guest taken away, over the untouched film. Its lasting change compares the last site with the first, each emptied and relaxed. Two of the film's atoms count as bonded up to 0.33 Å over their covalent radii's sum, unless both are Si, Ge, B or P and they share two or more N, O or C neighbours. A bond is listed as broken or made only if their distance also changes by over 0.5 Å, and a metal's contacts with metals, Si or Ge aren't listed.", "this_charge's_mean_energy_over_the_stablest_at_mid-gap_eV": {"r²SCAN": 0.11, "HSE06": 0.0}, "mean_barrier_eV": {"r²SCAN": 3.91, "r²SCAN+rVV10": 3.88, "PBEsol": 3.36, "HSE06": 3.87, "DD-PBE0": 3.91}, "methods_spread_percent_of_r²SCAN's": 14, "methods_agree_on_the_cells'_order": true, "rates": {"about": "log₁₀ of the rate a second of such a move, from each method's mean barrier, with an assumed prefactor of 10¹³ a second, no field, and the film and the charge unchanged. An error of 0.2 eV is 1.5 powers of ten at 400 °C.", "100 °C": {"r²SCAN": -39.8, "r²SCAN+rVV10": -39.4, "PBEsol": -32.4, "HSE06": -39.3, "DD-PBE0": -39.8, "r²SCAN's_slowest_and_fastest_cells": [-52.7, -29.4]}, "400 °C": {"r²SCAN": -16.3, "r²SCAN+rVV10": -16.0, "PBEsol": -12.2, "HSE06": -16.0, "DD-PBE0": -16.3, "r²SCAN's_slowest_and_fastest_cells": [-23.4, -10.5]}}, "by_cell": {"cell 1": {"search": "9 paths that a learned potential proposed, 339 pulls (84 of them drawing together atoms of the film that had lost a bond) and 6 bands met 121 sites and 41 converged saddles, in 11,424 force calls, of which the last 7,188 gained little or nothing.", "barrier_eV": {"r²SCAN": 3.14, "r²SCAN+rVV10": 3.13, "PBEsol": 2.71, "HSE06": 3.01, "DD-PBE0": 3.02}, "r²SCAN": {"lowest_site": {"film's_bonds_changed": {"broken": {"Si–H": 1}}, "neighbours_Å": "H 1.71, Si 2.52", "guest's_Bader_charge_e": 0.31, "cell's_moment_μB": 1.0, "guest's_Hirshfeld_moment_μB": 0.69, "highest_filled_level": {"over_the_film's_valence_edge_eV": 0.5, "share_on_the_guest": 0.48}, "lowest_empty_level": {"over_the_film's_valence_edge_eV": 2.0, "share_on_the_guest": 0.49}, "film's_strain_energy_eV": 3.79, "atoms_within_3.6_Å_of_the_guest_xyz": "H -0.26 -0.12 -1.69; Si 2.18 -1.25 -0.15; H -1.18 1.87 -1.53; H -2.09 0.71 1.59; H 1.97 1.45 -1.21; H 1.82 -0.47 2.05; H -0.49 -2.10 1.93; N 1.72 -2.66 0.79; N -2.13 2.14 -1.33; H -1.18 -3.05 -0.72; N -2.90 1.29 1.37; N -0.28 -3.27 -1.11; N 2.68 1.93 1.23; H 1.86 0.76 -2.90; N 2.56 -1.64 -1.81"}, "highest_top": {"distance_from_the_lowest_site_Å": 8.2, "film's_bonds_changed_since_then": {"made": {"Si–H": 1}}, "neighbours_Å": "N 2.12, Si 2.63", "guest's_Bader_charge_e": 0.1, "cell's_moment_μB": 1.0, "guest's_Hirshfeld_moment_μB": 0.55, "highest_filled_level": {"over_the_film's_valence_edge_eV": 1.87, "share_on_the_guest": 0.45}, "film's_strain_energy_eV": 1.77, "atoms_within_3.6_Å_of_the_guest_xyz": "N 1.64 -0.20 -1.33; H -1.01 0.76 2.11; H 1.33 0.83 1.91; H -1.62 1.15 -1.53; Si -2.44 0.01 -1.00; H 1.96 0.72 -1.62; H -0.69 -1.34 2.21; N -2.70 -0.74 0.61; Si 2.86 -0.90 -0.25; Si -2.43 0.44 1.96; N 1.36 0.47 2.86; N 2.26 -2.28 0.56; Si 0.31 -0.85 3.17; Si 1.54 -1.14 -2.81; H -2.00 2.81 -0.65; N 3.43 0.36 0.71"}, "hops": [{"top_eV": 3.05, "neighbours_at_the_top_Å": "N 2.26, H 2.26, Si 2.62", "next_site_eV": 1.05, "neighbours_there_Å": "N 2.24", "guest_moves_Å": 6.0, "film's_largest_move_Å": 2.0, "lesser_sites_passed": 2}, {"top_eV": 1.9, "neighbours_at_the_top_Å": "H 2.06, Si 2.48, N 2.56", "next_site_eV": 0.99, "neighbours_there_Å": "H 1.73, Si 2.56, N 2.68", "guest_moves_Å": 1.7, "film's_largest_move_Å": 2.1, "lesser_sites_passed": 1}, {"top_eV": 1.86, "neighbours_at_the_top_Å": "H 1.72, N 2.26, Si 2.67", "next_site_eV": 1.24, "neighbours_there_Å": "H 1.70, N 2.07, Si 2.67, Si 3.08", "guest_moves_Å": 0.7, "film's_largest_move_Å": 1.0}, {"top_eV": 2.04, "neighbours_at_the_top_Å": "H 1.97, N 2.08, Si 2.96", "next_site_eV": 0.76, "neighbours_there_Å": "N 2.11, Si 2.52, N 2.68", "guest_moves_Å": 0.7, "film's_largest_move_Å": 2.3}, {"top_eV": 2.18, "neighbours_at_the_top_Å": "H 2.20, N 2.27, N 2.52", "next_site_eV": 1.77, "neighbours_there_Å": "N 2.34", "guest_moves_Å": 1.7, "film's_largest_move_Å": 1.2, "lesser_sites_passed": 1}, {"top_eV": 3.14, "neighbours_at_the_top_Å": "N 2.12, Si 2.63", "next_site_eV": 1.89, "neighbours_there_Å": "H 2.24, N 2.34", "guest_moves_Å": 4.0, "film's_largest_move_Å": 1.6}], "film's_bonds_changed_at_the_end": {"made": {"Si–H": 1}}, "lasting_change_in_the_film_eV": 0.0}}, "cell 2": {"search": "6 paths that a learned potential proposed, 524 pulls (133 of them drawing together atoms of the film that had lost a bond) and 18 bands met 255 sites and 69 converged saddles, in 25,176 force calls, of which the last 7,590 gained little or nothing.", "barrier_eV": {"r²SCAN": 3.95, "r²SCAN+rVV10": 3.91, "PBEsol": 3.49, "HSE06": 4.06, "DD-PBE0": 4.1}, "r²SCAN": {"lowest_site": {"film's_bonds_changed": {"broken": {"Si–H": 1, "Si–N": 1}, "made": {"N–H": 1}}, "neighbours_Å": "Si 2.51, Si 2.54", "guest's_Bader_charge_e": -0.15, "cell's_moment_μB": 1.0, "guest's_Hirshfeld_moment_μB": 0.69, "highest_filled_level": {"over_the_film's_valence_edge_eV": 0.37, "share_on_the_guest": 0.48}, "lowest_empty_level": {"over_the_film's_valence_edge_eV": 1.81, "share_on_the_guest": 0.52}, "film's_strain_energy_eV": 2.83, "atoms_within_3.6_Å_of_the_guest_xyz": "Si -0.38 -2.26 -1.03; Si -0.49 1.25 -2.15; H 0.75 -0.29 2.47; H 2.68 0.01 -0.22; H 1.05 2.44 1.15; H -1.64 2.13 1.48; H -2.61 -1.92 -0.57; H -0.21 -3.16 1.08; N -2.08 -2.24 -1.38; N 0.11 -3.43 0.16; N -3.34 1.02 -0.11; N 0.70 2.55 -2.35; N -1.82 2.91 0.87; N -1.72 2.43 -1.93; N 3.53 0.35 0.23; N 0.43 -2.46 -2.54"}, "highest_top": {"distance_from_the_lowest_site_Å": 4.3, "film's_bonds_changed_since_then": {"broken": {"Si–N": 1, "N–H": 1}, "made": {"Si–H": 1, "Si–N": 1}}, "neighbours_Å": "N 2.04, Si 2.48, N 2.55", "guest's_Bader_charge_e": 0.74, "cell's_moment_μB": 1.0, "guest's_Hirshfeld_moment_μB": 0.02, "highest_filled_level": {"over_the_film's_valence_edge_eV": 1.35, "share_on_the_guest": 0.19}, "lowest_empty_level": {"over_the_film's_valence_edge_eV": 3.27, "share_on_the_guest": 0.1}, "film's_strain_energy_eV": 5.26, "atoms_within_3.6_Å_of_the_guest_xyz": "N -0.80 -1.68 0.83; H 0.45 0.83 2.10; Si 1.99 0.50 1.39; N 1.03 -1.39 -1.88; H -1.79 -1.75 0.59; H -2.41 1.38 0.55; H 2.00 -1.41 -1.56; H 2.84 -0.88 -0.14; N -2.91 0.77 -0.09; N 3.17 0.02 0.16; N -1.23 1.93 -2.30; H -1.68 -0.50 2.81; Si 0.34 -3.01 -1.49; Si -2.71 1.13 -1.79; N 1.26 2.98 -1.16; Si -0.16 -2.94 1.78; N 2.30 2.32 1.40; H -0.48 2.78 2.23"}, "hops": [{"top_eV": 3.6, "neighbours_at_the_top_Å": "N 2.34, Si 2.51, Si 2.55", "next_site_eV": 1.23, "neighbours_there_Å": "N 2.06, Si 2.54", "guest_moves_Å": 0.2, "film's_largest_move_Å": 1.7, "lesser_sites_passed": 1}, {"top_eV": 2.72, "neighbours_at_the_top_Å": "N 2.21", "next_site_eV": 1.33, "neighbours_there_Å": "H 1.69, Si 2.49", "guest_moves_Å": 3.7, "film's_largest_move_Å": 3.0, "lesser_sites_passed": 4}, {"top_eV": 2.81, "neighbours_at_the_top_Å": "H 1.82, Si 2.74", "next_site_eV": 1.47, "neighbours_there_Å": "H 1.74, Si 2.47", "guest_moves_Å": 0.1, "film's_largest_move_Å": 3.4, "lesser_sites_passed": 2}, {"top_eV": 3.95, "neighbours_at_the_top_Å": "N 2.04, Si 2.48, N 2.55", "next_site_eV": 1.92, "neighbours_there_Å": "N 2.07, Si 2.52", "guest_moves_Å": 3.7, "film's_largest_move_Å": 2.2, "lesser_sites_passed": 4}, {"top_eV": 3.23, "neighbours_at_the_top_Å": "H 2.22, N 2.35, Si 2.66, N 2.67", "next_site_eV": 1.39, "neighbours_there_Å": "H 1.71, Si 2.49", "guest_moves_Å": 2.4, "film's_largest_move_Å": 2.1, "lesser_sites_passed": 2}, {"top_eV": 2.99, "top_is": "a site with next to no barrier beside it", "neighbours_at_the_top_Å": "H 2.07, N 2.25, Si 2.80", "next_site_eV": 2.99, "neighbours_there_Å": "H 2.07, N 2.25, Si 2.80", "guest_moves_Å": 1.2, "film's_largest_move_Å": 1.8}], "film's_bonds_changed_at_the_end": {"broken": {"N–H": 1}, "made": {"Si–H": 1, "Si–N": 1}}, "lasting_change_in_the_film_eV": -2.18}}, "cell 3": {"search": "3 paths that a learned potential proposed, 246 pulls (43 of them drawing together atoms of the film that had lost a bond) and 11 bands met 105 sites and 22 converged saddles, in 10,829 force calls, of which the last 7,326 gained little or nothing.", "barrier_eV": {"r²SCAN": 3.67, "r²SCAN+rVV10": 3.67, "PBEsol": 3.11, "HSE06": 3.53, "DD-PBE0": 3.57}, "r²SCAN": {"lowest_site": {"film's_bonds_changed": {"broken": {"Si–H": 1}}, "neighbours_Å": "H 1.72, Si 2.53", "guest's_Bader_charge_e": 0.3, "cell's_moment_μB": 1.0, "guest's_Hirshfeld_moment_μB": 0.7, "highest_filled_level": {"over_the_film's_valence_edge_eV": 0.89, "share_on_the_guest": 0.51}, "lowest_empty_level": {"over_the_film's_valence_edge_eV": 2.42, "share_on_the_guest": 0.51}, "film's_strain_energy_eV": 3.72, "atoms_within_3.6_Å_of_the_guest_xyz": "H 0.35 0.19 1.67; H 0.39 2.13 -1.17; Si 1.26 -2.19 0.16; H -1.08 -0.97 -2.23; H -2.90 1.01 -0.60; H 2.30 1.08 1.87; H -1.87 0.99 2.45; N 0.73 3.06 -0.91; N -2.19 -1.64 1.88; N -3.28 0.11 -0.85; N 0.35 -3.09 1.41; H -1.73 2.89 0.64; N 1.23 -2.98 -1.42"}, "highest_top": {"distance_from_the_lowest_site_Å": 6.3, "film's_bonds_changed_since_then": {"broken": {"Si–N": 1}, "made": {"Si–H": 1}}, "neighbours_Å": "N 2.33, Si 2.43, N 2.46, N 2.69", "guest's_Bader_charge_e": 0.52, "cell's_moment_μB": 1.0, "guest's_Hirshfeld_moment_μB": 0.52, "highest_filled_level": {"over_the_film's_valence_edge_eV": 1.51, "share_on_the_guest": 0.4}, "lowest_empty_level": {"over_the_film's_valence_edge_eV": 2.65, "share_on_the_guest": 0.4}, "film's_strain_energy_eV": 3.76, "atoms_within_3.6_Å_of_the_guest_xyz": "N 1.69 0.45 1.54; Si 0.56 -1.27 -2.00; N 1.97 0.77 -1.26; H -1.74 1.50 1.18; H -1.40 -0.60 2.14; N -2.62 -0.58 -0.27; Si 2.30 1.52 0.21; H 2.25 -0.41 1.59; N -2.07 1.87 0.31; H -0.59 -2.84 -0.88; N -0.84 -2.37 -1.76; Si -2.71 -0.77 1.46; N -0.01 -0.14 -3.33; Si -3.13 1.03 -0.74; Si -2.44 -1.67 -1.64; N 0.24 2.37 2.51; Si 1.30 1.16 3.13"}, "hops": [{"top_eV": 1.66, "neighbours_at_the_top_Å": "H 2.00, H 2.18, N 2.58", "next_site_eV": 0.97, "neighbours_there_Å": "H 1.71, Si 2.55, N 2.61", "guest_moves_Å": 1.4, "film's_largest_move_Å": 2.0}, {"top_eV": 1.93, "neighbours_at_the_top_Å": "H 2.23, N 2.48, Si 2.79", "next_site_eV": 1.04, "neighbours_there_Å": "N 2.28, Si 2.46", "guest_moves_Å": 3.3, "film's_largest_move_Å": 2.1, "lesser_sites_passed": 2}, {"top_eV": 3.67, "neighbours_at_the_top_Å": "N 2.33, Si 2.43, N 2.46, N 2.69", "next_site_eV": 1.21, "neighbours_there_Å": "N 2.10, Si 2.47", "guest_moves_Å": 4.6, "film's_largest_move_Å": 2.1}, {"top_eV": 2.15, "neighbours_at_the_top_Å": "N 2.21, N 2.54, Si 2.64", "next_site_eV": 0.34, "neighbours_there_Å": "N 2.07, Si 2.58", "guest_moves_Å": 2.7, "film's_largest_move_Å": 2.8, "lesser_sites_passed": 2}, {"top_eV": 1.71, "neighbours_at_the_top_Å": "H 2.19, N 2.34", "next_site_eV": 0.08, "neighbours_there_Å": "H 1.70, Si 2.55", "guest_moves_Å": 1.9, "film's_largest_move_Å": 1.9}], "film's_bonds_changed_at_the_end": "none", "lasting_change_in_the_film_eV": 0.0}}, "cell 4": {"search": "5 paths that a learned potential proposed, 362 pulls (109 of them drawing together atoms of the film that had lost a bond) and 9 bands met 197 sites and 32 converged saddles, in 17,674 force calls, of which the last 7,660 gained little or nothing.", "barrier_eV": {"r²SCAN+rVV10": 4.81, "PBEsol": 4.12, "HSE06": 4.89, "DD-PBE0": 4.96}, "r²SCAN": {"lowest_site": {"film's_bonds_changed": {"broken": {"N–H": 1}}, "neighbours_Å": "H 1.73, N 2.12", "guest's_Bader_charge_e": 0.89, "cell's_moment_μB": 1.0, "guest's_Hirshfeld_moment_μB": 0.77, "highest_filled_level": {"over_the_film's_valence_edge_eV": 0.74, "share_on_the_guest": 0.57}, "lowest_empty_level": {"over_the_film's_valence_edge_eV": 2.37, "share_on_the_guest": 0.59}, "film's_strain_energy_eV": 4.88, "atoms_within_3.6_Å_of_the_guest_xyz": "H -0.69 0.84 1.34; N -1.03 -1.80 0.47; H -1.05 -1.52 2.46; Si -2.76 -1.45 0.66; N -3.13 -0.29 -0.59; H 0.78 -2.05 -2.35; H -2.80 -0.44 -1.53; H 1.62 -0.54 2.76; Si -0.01 -3.24 0.36; N 0.74 -1.38 -3.11; H 3.37 -0.61 0.68; N 1.10 -1.36 3.04"}, "highest_top": {"distance_from_the_lowest_site_Å": 8.4, "film's_bonds_changed_since_then": {"broken": {"Si–N": 1, "N–H": 1}, "made": {"Si–N": 1, "Si–H": 1, "N–H": 1}}, "neighbours_Å": "N 2.14, N 2.35, N 2.35", "guest's_Bader_charge_e": 1.12, "cell's_moment_μB": 1.0, "guest's_Hirshfeld_moment_μB": 0.66, "highest_filled_level": {"over_the_film's_valence_edge_eV": 0.33, "share_on_the_guest": 0.45}, "lowest_empty_level": {"over_the_film's_valence_edge_eV": 1.7, "share_on_the_guest": 0.57}, "film's_strain_energy_eV": 6.75, "atoms_within_3.6_Å_of_the_guest_xyz": "N -1.00 -1.39 -1.30; N -1.89 1.21 0.69; N 1.09 1.22 1.69; H -1.44 -2.05 -0.67; H 1.19 0.41 2.30; N 2.12 -0.98 -1.45; Si 0.66 -1.89 -1.98; Si -0.48 1.97 1.99; Si 2.62 1.59 0.75; Si -2.28 -0.43 -2.17; N 2.54 1.66 -1.02; Si -2.38 2.18 -0.73; N -2.14 1.29 -2.21; Si -3.27 -0.06 0.84; N -2.51 -0.77 2.22; Si 2.66 0.48 -2.28; N 2.05 -2.62 1.29"}, "hops": [{"top_eV": 1.97, "neighbours_at_the_top_Å": "H 1.82", "next_site_eV": 0.33, "neighbours_there_Å": "N 2.30", "guest_moves_Å": 2.1, "film's_largest_move_Å": 2.4, "lesser_sites_passed": 1}, {"top_eV": 2.17, "neighbours_at_the_top_Å": "H 1.84", "next_site_eV": 0.28, "neighbours_there_Å": "H 1.76, N 2.14, H 2.28", "guest_moves_Å": 1.7, "film's_largest_move_Å": 2.3}, {"top_eV": 1.03, "neighbours_at_the_top_Å": "H 1.75, N 2.58", "next_site_eV": 0.37, "neighbours_there_Å": "H 1.74, N 2.15", "guest_moves_Å": 0.3, "film's_largest_move_Å": 2.6, "lesser_sites_passed": 3}, {"top_eV": 1.75, "neighbours_at_the_top_Å": "H 1.72, N 2.13, N 2.18", "next_site_eV": 0.13, "neighbours_there_Å": "N 2.05, N 2.16, N 2.67", "guest_moves_Å": 1.1, "film's_largest_move_Å": 3.0, "lesser_sites_passed": 1}, {"top_eV": 0.95, "neighbours_at_the_top_Å": "N 2.15, N 2.35", "next_site_eV": 0.14, "neighbours_there_Å": "N 2.08, N 2.28", "guest_moves_Å": 3.4, "film's_largest_move_Å": 1.6, "lesser_sites_passed": 2}, {"neighbours_at_the_top_Å": "N 2.14, N 2.35, N 2.35", "next_site_eV": 2.88, "neighbours_there_Å": "N 2.31, N 2.37, N 2.39, N 2.66, Si 2.90", "guest_moves_Å": 5.0, "film's_largest_move_Å": 1.3, "lesser_sites_passed": 1}], "film's_bonds_changed_at_the_end": {"broken": {"Si–N": 1, "N–H": 1}, "made": {"Si–N": 1, "Si–H": 1, "N–H": 1}}, "lasting_change_in_the_film_eV": 3.27}}}, "doubts": ["Some of these results are doubtful; see the notes after them."], "notes_on_the_results": {"doubts": ["In cell 4 the guest leaves the film damaged, so a lower way probably exists, which may be a collective one."]}, "run_times": ["further relaxations at one charge, in r²SCAN at the searches' cutoff, in our DFT code, 4 runs (133 atoms): 84 to 105 s each on one H200.", "a stretch of the search for hops, in r²SCAN at the searches' cutoff, in our DFT code, 4 runs (133 atoms): 582 to 821 s each on one H200.", "searches for saddles and their ends with a learned potential, and not DFT, 8 runs (133 atoms): 69 to 244 s each on one shared H100.", "saddles from proposed paths, in r²SCAN at the searches' cutoff, in our DFT code (133 atoms): 210 s on one H200.", "a stretch of the search for hops, in r²SCAN at the searches' cutoff, in our DFT code, 14 runs (133 atoms): 1,012 to 8,327 s each on 16 vCPUs (AMD EPYC, AMD EPYC 9755, Intel Xeon, Intel Xeon Platinum 8375C).", "single points in r²SCAN, with the search for lower states, in our DFT code, 14 runs (132 to 133 atoms): 193 to 856 s each on 8 vCPUs (AMD EPYC, AMD EPYC 9755, Intel Xeon).", "single points in r²SCAN, then r²SCAN+rVV10, then PBEsol, with the search for lower states, in our DFT code, 9 runs (133 atoms): 146 to 375 s each on 8 vCPUs (AMD EPYC, AMD EPYC 9755, Intel Xeon).", "single points in HSE06, then DD-PBE0, with the search for lower states, in our DFT code, 5 runs (133 atoms): 197 to 1,422 s each on 16 vCPUs (AMD EPYC, Intel Xeon).", "relaxations of the film with the guest taken out, in r²SCAN at the searches' cutoff, in our DFT code, 4 runs (132 atoms): 130 to 696 s each on 4 vCPUs (AMD EPYC, Intel Xeon).", "saddles from proposed paths, in r²SCAN at the searches' cutoff, in our DFT code, 3 runs (133 atoms): 1,744 to 6,353 s each on 16 vCPUs (AMD EPYC, Intel Xeon).", "a stretch of the search for hops, in r²SCAN at the searches' cutoff, in our DFT code, 3 runs (133 atoms): 529 to 1,334 s each on one H100.", "bands that could complete a lower chain, in r²SCAN at the searches' cutoff, in our DFT code, 2 runs (133 atoms): 94 to 97 s each on one H100.", "single points in HSE06, then DD-PBE0, with the search for lower states, in our DFT code, 4 runs (133 atoms): 23 to 32 s each on one H100."]}